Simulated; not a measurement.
{"formula": "ZnNb4Se8", "space_group": "P6_3/mmc", "property": "band gap", "method": {"name": "HSE06, without phonons or spin–orbit coupling", "program": "dft", "known_error": "In our tests HSE06 closed several narrow gaps, of up to 0.3 eV, and an optical one of 0.75 eV. A zero can also be false where the real crystal has a lower symmetry."}, "notes": ["The calculation keeps the crystal's symmetry, so it could miss a gap that needs orbitals or charges to order, or atoms to pair."], "structure": {"cell": {"a": 7.001, "c": 12.969}, "sites": [["Zn", "2a", 0, 0, 0], ["Nb", "2b", 0, 0, 0.25], ["Nb", "6h", 0.4885, 0.977, 0.25], ["Se", "4f", "1/3", "2/3", 0.1154], ["Se", "12k", 0.1698, 0.3396, 0.6243]], "relaxed_in": "r²SCAN", "starting_structure": "a guess, made by putting other elements into another crystal's structure, and relaxing or resizing it with learned potentials"}, "values": {"band_gap_eV": 0.0}, "ground_state": {"method": "r²SCAN", "program": "dft", "energy_above_hull_meV_per_atom": 22, "band_gap_eV": 0.0, "magnetic_order": "none"}, "run_times": {"this_property": ["HSE06 single point with band energies (26 atoms, 48 k-points, bands at 8 k-points): 2.1 min on 32 vCPUs (Intel Xeon).", "HSE06 single point (26 atoms, 48 k-points): 2.0 min on 16 vCPUs (Intel Xeon).", "Together these used 99 vCPU-minutes."]}}